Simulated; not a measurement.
{"formula": "C17H17N3O2", "space_group": "P-1", "property": "electric field gradients and quadrupole couplings", "method": {"name": "r²SCAN+rVV10", "program": "dft", "known_error": "In our tests on 74 crystals, 83 quadrupole couplings of various elements lay typically 10% from the measured ones, and within 25% four times in five, though small ones can be far off."}, "notes": ["The gradients are for atoms at rest. Vzz is the tensor's principal value of largest size. A coupling is the size of eQVzz/h, for the isotope's tabulated quadrupole moment Q (Stone, IAEA, INDC(NDS)-0833, 2021). A site's number counts its element's sites in the structure's order.", "Our tests had no ²H, and no ¹⁴N in a molecule. Where water or a CH₃, NH₃ or NH₄ group turns, a measured coupling is an average, and can be far smaller."], "caution": "Some of these results are doubtful; see the notes after them.", "structure": {"cell": {"a": 6.517, "b": 10.115, "c": 11.654, "alpha": 111.31, "beta": 95.67, "gamma": 99.25}, "sites": [["C", "2i", 0.0273, 0.248, 0.3647], ["C", "2i", 0.0205, 0.3456, 0.7235], ["C", "2i", 0.1142, 0.9293, 0.8542], ["C", "2i", 0.1627, 0.6059, 0.3063], ["C", "2i", 0.1998, 0.4793, 0.2252], ["C", "2i", 0.2419, 0.181, 0.6897], ["C", "2i", 0.2714, 0.0449, 0.6107], ["C", "2i", 0.2875, 0.7321, 0.7542], ["C", "2i", 0.3016, 0.605, 0.6528], ["C", "2i", 0.3751, 0.4131, 0.2356], ["C", "2i", 0.3867, 0.2848, 0.1366], ["C", "2i", 0.3994, 0.9269, 0.2602], ["C", "2i", 0.3968, 0.2636, 0.7958], ["C", "2i", 0.4286, 0.7919, 0.183], ["C", "2i", 0.4511, 0.7864, 0.8594], ["C", "2i", 0.4465, 0.9918, 0.6362], ["C", "2i", 0.4635, 0.5343, 0.6591], ["H", "2i", 0.0403, 0.0454, 0.1583], ["H", "2i", 0.0481, 0.7603, 0.5578], ["H", "2i", 0.1129, 0.3598, 0.3913], ["H", "2i", 0.0833, 0.4208, 0.1405], ["H", "2i", 0.1243, 0.4192, 0.8107], ["H", "2i", 0.1421, 0.1789, 0.3496], ["H", "2i", 0.1351, 0.913, 0.942], ["H", "2i", 0.1542, 0.9803, 0.5278], ["H", "2i", 0.181, 0.5609, 0.5702], ["H", "2i", 0.2344, 0.0225, 0.8611], ["H", "2i", 0.2727, 0.6748, 0.3916], ["H", "2i", 0.2579, 0.9627, 0.2401], ["H", "2i", 0.2636, 0.242, 0.0547], ["H", "2i", 0.3876, 0.3698, 0.8606], ["H", "2i", 0.4488, 0.8841, 0.9384], ["H", "2i", 0.4644, 0.8864, 0.5733], ["H", "2i", 0.4661, 0.4363, 0.58], ["O", "2i", 0.1121, 0.7546, 0.0558], ["O", "2i", 0.282, 0.5801, 0.0123], ["N", "2i", 0.0599, 0.2225, 0.6541], ["N", "2i", 0.1231, 0.7984, 0.7502], ["N", "2i", 0.2636, 0.7025, 0.0763]], "relaxed_in": "r²SCAN+rVV10", "starting_structure": "a measured one from the Crystallography Open Database"}, "values": {"sites": {"C1": {"Vzz_1e21_V_per_m2": 3.13, "asymmetry": 0.06}, "C2": {"Vzz_1e21_V_per_m2": 3.88, "asymmetry": 0.2}, "C3": {"Vzz_1e21_V_per_m2": 3.0, "asymmetry": 0.12}, "C4": {"Vzz_1e21_V_per_m2": 1.96, "asymmetry": 0.56}, "C5": {"Vzz_1e21_V_per_m2": 3.97, "asymmetry": 0.19}, "C6": {"Vzz_1e21_V_per_m2": 2.42, "asymmetry": 0.94}, "C7": {"Vzz_1e21_V_per_m2": 3.5, "asymmetry": 0.12}, "C8": {"Vzz_1e21_V_per_m2": -2.65, "asymmetry": 0.83}, "C9": {"Vzz_1e21_V_per_m2": 1.87, "asymmetry": 0.49}, "C10": {"Vzz_1e21_V_per_m2": 1.92, "asymmetry": 0.2}, "C11": {"Vzz_1e21_V_per_m2": 3.29, "asymmetry": 0.17}, "C12": {"Vzz_1e21_V_per_m2": 2.81, "asymmetry": 0.29}, "C13": {"Vzz_1e21_V_per_m2": 2.84, "asymmetry": 0.33}, "C14": {"Vzz_1e21_V_per_m2": -3.09, "asymmetry": 0.68}, "C15": {"Vzz_1e21_V_per_m2": 1.68, "asymmetry": 0.59}, "C16": {"Vzz_1e21_V_per_m2": 2.96, "asymmetry": 0.15}, "C17": {"Vzz_1e21_V_per_m2": 3.09, "asymmetry": 0.16}, "H1": {"Vzz_1e21_V_per_m2": 2.84, "asymmetry": 0.08, "isotope": "2H", "quadrupole_coupling_size_MHz": 0.196, "highest_NQR_line_MHz": 0.151}, "H2": {"Vzz_1e21_V_per_m2": 2.67, "asymmetry": 0.06, "isotope": "2H", "quadrupole_coupling_size_MHz": 0.185, "highest_NQR_line_MHz": 0.141}, "H3": {"Vzz_1e21_V_per_m2": 2.73, "asymmetry": 0.06, "isotope": "2H", "quadrupole_coupling_size_MHz": 0.188, "highest_NQR_line_MHz": 0.144}, "H4": {"Vzz_1e21_V_per_m2": 2.68, "asymmetry": 0.07, "isotope": "2H", "quadrupole_coupling_size_MHz": 0.185, "highest_NQR_line_MHz": 0.142}, "H5": {"Vzz_1e21_V_per_m2": 2.59, "asymmetry": 0.08, "isotope": "2H", "quadrupole_coupling_size_MHz": 0.179, "highest_NQR_line_MHz": 0.138}, "H6": {"Vzz_1e21_V_per_m2": 2.83, "asymmetry": 0.09, "isotope": "2H", "quadrupole_coupling_size_MHz": 0.196, "highest_NQR_line_MHz": 0.151}, "H7": {"Vzz_1e21_V_per_m2": 2.69, "asymmetry": 0.06, "isotope": "2H", "quadrupole_coupling_size_MHz": 0.186, "highest_NQR_line_MHz": 0.142}, "H8": {"Vzz_1e21_V_per_m2": 2.68, "asymmetry": 0.05, "isotope": "2H", "quadrupole_coupling_size_MHz": 0.185, "highest_NQR_line_MHz": 0.141}, "H9": {"Vzz_1e21_V_per_m2": 2.94, "asymmetry": 0.1, "isotope": "2H", "quadrupole_coupling_size_MHz": 0.203, "highest_NQR_line_MHz": 0.157}, "H10": {"Vzz_1e21_V_per_m2": 2.67, "asymmetry": 0.06, "isotope": "2H", "quadrupole_coupling_size_MHz": 0.184, "highest_NQR_line_MHz": 0.141}, "H11": {"Vzz_1e21_V_per_m2": 2.89, "asymmetry": 0.06, "isotope": "2H", "quadrupole_coupling_size_MHz": 0.2, "highest_NQR_line_MHz": 0.153}, "H12": {"Vzz_1e21_V_per_m2": 2.99, "asymmetry": 0.06, "isotope": "2H", "quadrupole_coupling_size_MHz": 0.207, "highest_NQR_line_MHz": 0.158}, "H13": {"Vzz_1e21_V_per_m2": 2.83, "asymmetry": 0.06, "isotope": "2H", "quadrupole_coupling_size_MHz": 0.195, "highest_NQR_line_MHz": 0.15}, "H14": {"Vzz_1e21_V_per_m2": 2.83, "asymmetry": 0.06, "isotope": "2H", "quadrupole_coupling_size_MHz": 0.196, "highest_NQR_line_MHz": 0.15}, "H15": {"Vzz_1e21_V_per_m2": 2.96, "asymmetry": 0.09, "isotope": "2H", "quadrupole_coupling_size_MHz": 0.205, "highest_NQR_line_MHz": 0.158}, "H16": {"Vzz_1e21_V_per_m2": 2.9, "asymmetry": 0.06, "isotope": "2H", "quadrupole_coupling_size_MHz": 0.2, "highest_NQR_line_MHz": 0.153}, "H17": {"Vzz_1e21_V_per_m2": 2.87, "asymmetry": 0.06, "isotope": "2H", "quadrupole_coupling_size_MHz": 0.198, "highest_NQR_line_MHz": 0.152}, "O1": {"Vzz_1e21_V_per_m2": -22.0, "asymmetry": 0.71, "isotope": "17O", "quadrupole_coupling_size_MHz": 13.6, "highest_NQR_line_MHz": 3.77}, "O2": {"Vzz_1e21_V_per_m2": -22.2, "asymmetry": 0.64, "isotope": "17O", "quadrupole_coupling_size_MHz": 13.8, "highest_NQR_line_MHz": 3.86}, "N1": {"Vzz_1e21_V_per_m2": -8.47, "asymmetry": 0.05, "Vzz_axis": "at 53° to its shortest bond (to C)", "isotope": "14N", "quadrupole_coupling_size_MHz": 4.18, "highest_NQR_line_MHz": 3.19}, "N2": {"Vzz_1e21_V_per_m2": -10.0, "asymmetry": 0.05, "Vzz_axis": "at 87° to its shortest bond (to C)", "isotope": "14N", "quadrupole_coupling_size_MHz": 4.95, "highest_NQR_line_MHz": 3.77}, "N3": {"Vzz_1e21_V_per_m2": -2.55, "asymmetry": 0.14, "Vzz_axis": "at 61° to its shortest bond (to O)", "isotope": "14N", "quadrupole_coupling_size_MHz": 1.26, "highest_NQR_line_MHz": 0.989}}}, "ground_state": {"method": "r²SCAN+rVV10", "program": "dft", "energy_above_hull_meV_per_atom": 280, "magnetic_order": "none"}, "notes_on_the_results": {"notes": ["By Löwdin's projections, N1's p orbital along the axis of Vzz holds 1.60 electrons, and the two across it 1.17 each on average; N2's p orbital along the axis of Vzz holds 1.60 electrons, and the two across it 1.16 each on average; N3's p orbital along the axis of Vzz holds 1.13 electrons, and the two across it 1.06 each on average. These counts move charge from anions to cations, so they compare only between sites with like neighbours, and to about 0.03 electron. In our tests such counts followed large changes of a gradient, but not always those of about 10%.", "Where the asymmetry is near 1, Vzz's sign and axis say little.", "The remaining notes are on the crystal's structure and ground state.", "Its volume ends 8% smaller than in the measured structure from which it began. The calculation leaves out thermal and zero-point expansion.", "In our tests on crystals of molecules, so narrow a gap in r²SCAN+rVV10 was typically 25 to 40% narrower than HSE06's, which may itself be too narrow."]}, "run_times": {"this_property": ["r²SCAN+rVV10 single point with electric field gradients (78 atoms, 72 k-points): 42 s on 16 vCPUs (Intel Xeon).", "r²SCAN+rVV10 single point (78 atoms, 72 k-points): 32 s on 16 vCPUs (AMD EPYC).", "Together these used 20 vCPU-minutes."]}}